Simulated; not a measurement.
{"series": "WOCl3* → WOCl2* + Cl*, on the clean faces of conductors", "what_changes": "the face", "about": "These values are gathered from the members' own records, and the series may have further members that aren't given here. A pair of members is compared in the methods that have both. The methods disagree on it if two put it in opposite orders, each by more than any stated margin, and it's otherwise too close to tell if one is within that margin. Signs are counted likewise. A percentage is null where the mean size is within the margin. Agreement between methods doesn't show that they're right.", "quantities": [{"quantity": "the reaction's energy, in eV", "methods_and_checks": ["Plane-wave PAW DFT. rev-vdW-DF2 made the structures and vibrations, from starts that learned potentials proposed, and r²SCAN+rVV10, optB88-vdW and RPBE are single points on those structures. optB88-vdW is close kin to rev-vdW-DF2, so their agreement shows little, and RPBE has no dispersion, so it binds large fragments too weakly. A star marks what is adsorbed. Each fragment is alone in its cell on a clean face, where a film that grows is crowded and rough. Energies are electronic, with no zero-point energy unless they say so. Against 9 binding energies of H, O and small molecules on Ru, Rh and Ir, derived from measurements, the mean absolute error was 0.33 eV (29% of the mean size) in rev-vdW-DF2, 0.49 (43%) in r²SCAN+rVV10, 0.33 (29%) in optB88-vdW and 0.29 (25%) in RPBE. In rev-vdW-DF2, all of them were too strong. RPBE's error is mostly that of NH₃ and two alkanes, which it binds too weakly or not at all. In rev-vdW-DF2, 7 differences between them of over 0.2 eV (0.61 on average) were 25% off, and 100% had the right sign. So rev-vdW-DF2 missed our pass mark (0.2 eV and 25%, with differences under 50% off and 85% right in sign). Trends between faces are barely tested. No measured case had a halogen, a precursor or a large ligand, or was on Mo or a compound. In all 26 whole reactions that were checked against tabulated enthalpies (of metal halides, carbonyls and RuO₄), all four methods put the way from the gaseous precursor to the film too far uphill, by a mean 1.6 to 1.9 eV a molecule (47% to 57% of the mean size). Their spread doesn't show this error, and how it's shared among the steps is unknown."], "members": [{"member": "W(110)", "rev-vdW-DF2": -0.37, "r²SCAN+rVV10": -0.51, "optB88-vdW": -0.3, "RPBE": -0.32}, {"member": "tetragonal WSi₂(112)", "note": "WOCl3* moves an atom of the slab by 1.48 Å, so it doesn't simply lie on the face as that was cut.", "rev-vdW-DF2": -0.8, "r²SCAN+rVV10": -1.02, "optB88-vdW": -0.74, "RPBE": -1.02}], "agreement": {"margin": 0.05, "all methods but RPBE": {"on_each_member's_sign": {"agree": 2, "disagree": 0}, "on_each_pair's_order": {"agree": 1, "disagree": 0}}, "all methods": {"on_each_member's_sign": {"agree": 2, "disagree": 0}, "on_each_pair's_order": {"agree": 1, "disagree": 0}}, "r²SCAN+rVV10 against rev-vdW-DF2": {"on_each_member's_sign": {"agree": 2, "disagree": 0}, "on_each_pair's_order": {"agree": 1, "disagree": 0}, "mean_difference": -0.18, "mean_absolute_difference_as_percent_of_the_mean_size": 30.8, "mean_absolute_difference_in_changes_between_members_as_percent_of_their_mean_size": 18.6}, "optB88-vdW against rev-vdW-DF2": {"on_each_member's_sign": {"agree": 2, "disagree": 0}, "on_each_pair's_order": {"agree": 1, "disagree": 0}, "mean_difference": 0.065, "mean_absolute_difference_as_percent_of_the_mean_size": 11.1, "mean_absolute_difference_in_changes_between_members_as_percent_of_their_mean_size": 2.3}, "RPBE against rev-vdW-DF2": {"on_each_member's_sign": {"agree": 2, "disagree": 0}, "on_each_pair's_order": {"agree": 1, "disagree": 0}, "mean_difference": -0.085, "mean_absolute_difference_as_percent_of_the_mean_size": 23.1, "mean_absolute_difference_in_changes_between_members_as_percent_of_their_mean_size": 62.8}}}, {"quantity": "the barrier, as the rise from the reactants to the highest of them, the top and the products, in eV", "methods_and_checks": ["Plane-wave PAW DFT. rev-vdW-DF2 made the structures and vibrations, from starts that learned potentials proposed, and r²SCAN+rVV10, optB88-vdW and RPBE are single points on those structures. optB88-vdW is close kin to rev-vdW-DF2, so their agreement shows little, and RPBE has no dispersion, so it binds large fragments too weakly. A star marks what is adsorbed. Each fragment is alone in its cell on a clean face, where a film that grows is crowded and rough. Energies are electronic, with no zero-point energy unless they say so. Against 15 barriers of small molecules on Ru, Rh, Ir and NiAl, derived from measurements (three are those of functionals that match molecular beams, one of them RPBE), the mean absolute error was 0.41 eV (46% of the mean size) in rev-vdW-DF2, 0.50 (55%) in r²SCAN+rVV10, 0.35 (39%) in optB88-vdW and 0.16 (18%) in RPBE. On average rev-vdW-DF2 put the 7 from the gas 0.56 eV (77%) too low, the 5 splittings on the surface 0.29 eV (31%) too low and the 3 recombinations 0.28 eV (22%) too high. In rev-vdW-DF2, 29 differences between them of over 0.2 eV (0.87 on average) were 58% off, and 86% had the right sign. So rev-vdW-DF2 missed our pass mark (0.2 eV and 25%, with differences under 50% off and 85% right in sign). RPBE met it. Trends between faces are barely tested. No measured case had a halogen, a precursor or a large ligand, or was on Mo or a silicide. In all 26 whole reactions that were checked against tabulated enthalpies (of metal halides, carbonyls and RuO₄), all four methods put the way from the gaseous precursor to the film too far uphill, by a mean 1.6 to 1.9 eV a molecule (47% to 57% of the mean size). Their spread doesn't show this error, and how it's shared among the steps is unknown."], "members": [{"member": "W(110)", "note": "Further bonds part past its top.", "rev-vdW-DF2": 0.21, "r²SCAN+rVV10": 0.18, "optB88-vdW": 0.27, "RPBE": 0.49}, {"member": "tetragonal WSi₂(112)", "note": "WOCl3* moves an atom of the slab by 1.48 Å, so it doesn't simply lie on the face as that was cut.", "rev-vdW-DF2": 0.05, "r²SCAN+rVV10": 0.0, "optB88-vdW": 0.1, "RPBE": 0.05}], "agreement": {"margin": 0.05, "all methods but RPBE": {"on_each_member's_sign": {"agree": 1, "disagree": 0, "too_close_to_tell": 1}, "on_each_pair's_order": {"agree": 1, "disagree": 0}}, "all methods": {"on_each_member's_sign": {"agree": 1, "disagree": 0, "too_close_to_tell": 1}, "on_each_pair's_order": {"agree": 1, "disagree": 0}}, "r²SCAN+rVV10 against rev-vdW-DF2": {"on_each_member's_sign": {"agree": 1, "disagree": 0, "too_close_to_tell": 1}, "on_each_pair's_order": {"agree": 1, "disagree": 0}, "mean_difference": -0.04, "mean_absolute_difference_as_percent_of_the_mean_size": 30.8, "mean_absolute_difference_in_changes_between_members_as_percent_of_their_mean_size": 12.5}, "optB88-vdW against rev-vdW-DF2": {"on_each_member's_sign": {"agree": 1, "disagree": 0, "too_close_to_tell": 1}, "on_each_pair's_order": {"agree": 1, "disagree": 0}, "mean_difference": 0.055, "mean_absolute_difference_as_percent_of_the_mean_size": 42.3, "mean_absolute_difference_in_changes_between_members_as_percent_of_their_mean_size": 6.3}, "RPBE against rev-vdW-DF2": {"on_each_member's_sign": {"agree": 1, "disagree": 0, "too_close_to_tell": 1}, "on_each_pair's_order": {"agree": 1, "disagree": 0}, "mean_difference": 0.14, "mean_absolute_difference_as_percent_of_the_mean_size": 107.7, "mean_absolute_difference_in_changes_between_members_as_percent_of_their_mean_size": 175.0}}}]}